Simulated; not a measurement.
{"formula": "K2NiBr5", "space_group": "P4/mmm", "property": "altermagnetism and spin splitting", "method": {"name": "r²SCAN+U+rVV10 (U = 2.4 eV on Ni)", "program": "dft", "known_error": "Its classing of a given order agreed with a second analysis for all 137 antiferromagnets in our tests, so it is as sure as the calculated order and structure."}, "notes": ["In the calculated order, spins are opposed in all of the Ni–Ni pairs at 5.11 Å and in none at 6.95 Å. The real crystal's pattern can be another.", "The remaining notes are on the crystal's structure and ground state.", "r²SCAN+U+rVV10 can choose the wrong magnetic order, or give one to a crystal that really has none."], "caution": "The crystal's structure or ground state is in some doubt; see the notes after the results.", "structure": {"cell": {"a": 6.955, "c": 5.105}, "sites": [["K", "2e", 0, 0.5, 0.5], ["Ni", "1a", 0, 0, 0], ["Br", "1b", 0, 0, 0.5], ["Br", "4j", 0.2498, 0.2498, 0]], "relaxed_in": "r²SCAN+U+rVV10 (U = 2.4 eV on Ni)", "starting_structure": "a calculated one, made by putting other elements into a structure from the Materials Project or the Crystallography Open Database and relaxing it with the learned potential PET-OMat"}, "values": {"is_altermagnet": false, "largest_spin_moment_within_a_sphere_μB": 1.4}, "ground_state": {"method": "r²SCAN+U+rVV10", "program": "dft", "energy_above_hull_meV_per_atom": 101, "magnetic_order": "antiferromagnetic"}, "notes_on_the_results": {"notes": ["It isn't an altermagnet, since a translation takes one spin's atoms to the other's, which makes the two spins' bands the same at every k-point. None of the orders that were searched is one.", "The remaining notes are on the crystal's structure and ground state.", "The crystal comes out as a metal with its U, which suits insulators: a U favours moments, and an order of charges or orbitals that would open a gap can be missed."]}}